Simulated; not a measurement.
{"formula": "Cs2TlIrF6", "space_group": "Fm-3m", "property": "effective masses", "method": {"name": "r²SCAN without spin–orbit coupling or phonons, as the bare bands' conductivity masses, averaged over each edge's carriers at 300 K", "program": "The DFT code and BoltzTraP2 26.3.1"}, "notes": ["The distance to the next band is the least at one k-point, among the states within 0.1 eV of the edge.", "Spin–orbit coupling on its heavy atoms can change the masses markedly.", "Spin–orbit coupling splits a degenerate valence top, and in our tests on nine cubic crystals made the holes' density-of-states mass 1.8 times lighter.", "Coordinates of k are in the reciprocal axes of the conventional cell.", "The remaining notes are on the crystal's structure and ground state.", "In our tests on compounds of Rh, Ir, Pd, Pt or Au with oxygen or a halogen, the gap in r²SCAN was typically 30 to 50% narrower than HSE06's, which may itself be too wide.", "With spin–orbit coupling a gap in r²SCAN is usually too narrow, so it needn't be nearer the real one than the gap without."], "caution": "Some of these results are doubtful; see the notes after them.", "values": {"electron_mass_mₑ": 1.2, "electron_density_of_states_mass_mₑ": 9.6, "effective_density_of_conduction_states_at_300_K_per_cm3": 7.5e+20, "conduction_bottom_at": "near k = (0.47, 0.47, 0.03)", "distance_to_the_next_conduction_band_eV": 0.0, "hole_mass_mₑ": 33, "hole_density_of_states_mass_mₑ": 41, "effective_density_of_valence_states_at_300_K_per_cm3": 6.6e+21, "valence_top_at": "X", "distance_to_the_next_valence_band_eV": 0.0}, "structure": {"cell": {"a": 9.285}, "sites": [["Cs", "8c", 0.25, 0.25, 0.25], ["Tl", "4a", 0, 0, 0], ["Ir", "4b", 0.5, 0.5, 0.5], ["F", "24e", 0.2825, 0, 0]], "relaxed_in": "r²SCAN", "starting_structure": "a calculated one from the Alexandria database"}, "ground_state": {"method": "r²SCAN", "program": "dft", "energy_above_hull_meV_per_atom": 22, "magnetic_order": "none"}, "notes_on_the_results": {"notes": ["Two bands meet at the valence top, to within 5 meV.", "HSE06 puts the conduction bottom near k = (0.5, 0, 0), so the electrons' masses may differ from these."], "on_the_method": {"known_error": "We have no test on bands as narrow as its holes', whose masses depend strongly on the functional, and whose real carriers often hop as small polarons."}}, "run_times": {"this_property": ["r²SCAN single point with band energies, 2 runs (10 atoms, 4×4×4 k-mesh): 7 s (bands at 2 k-points) and 8 s (bands at 20 k-points) on 4 vCPUs (Intel Xeon).", "r²SCAN single point with band energies, 5 runs (10 atoms, 4×4×4 k-mesh): from 4 s (bands at 155 k-points) to 17 s (bands at 320 k-points) on 16 vCPUs, summing to 54 s.", "BoltzTraP2, band interpolation and Boltzmann transport (10 atoms, 5 bands, 513 irreducible k-points): 17 s on 4 vCPUs (AMD EPYC).", "Together these used 17 vCPU-minutes."]}}